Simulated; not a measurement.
{"formula": "ScMnSi", "space_group": "P-62m", "property": "altermagnetism and spin splitting", "method": {"name": "r²SCAN", "program": "dft", "known_error": "Its classing of a given order agreed with a second analysis for all 137 antiferromagnets in our tests, so it is as sure as the calculated order and structure."}, "notes": ["The remaining notes are on the crystal's structure and ground state.", "A real form can lie above another if it is made at high pressure or temperature. DFT can also misrank two forms, as r²SCAN puts rutile above anatase, and hcp Co above bcc.", "r²SCAN can give a metal moments that are too large, or that the real one lacks, and can choose the wrong order.", "r²SCAN's large moments on Mn made several metals' volumes over 5% too large in our tests."], "caution": "The crystal's structure or ground state is in some doubt; see the notes after the results.", "structure": {"cell": {"a": 6.592, "c": 3.936}, "sites": [["Sc", "3f", 0.4218, 0, 0], ["Mn", "3g", 0.7608, 0, 0.5], ["Si", "1a", 0, 0, 0], ["Si", "2d", "1/3", "2/3", 0.5]], "relaxed_in": "r²SCAN", "starting_structure": "a calculated one from the Materials Project"}, "values": {"is_altermagnet": false, "largest_spin_moment_within_a_sphere_μB": 3.39}, "ground_state": {"method": "r²SCAN", "program": "dft", "energy_above_hull_meV_per_atom": 8, "magnetic_order": "antiferromagnetic"}, "notes_on_the_results": {"notes": ["In the calculated order, spins are opposed in 2/3 of the Mn–Mn pairs at 2.73 Å and in none at 3.94 Å. The real crystal's pattern can be another.", "It isn't an altermagnet, since a translation takes one spin's atoms to the other's, which makes the two spins' bands the same at every k-point. None of the orders that were searched is one.", "The remaining notes are on the crystal's structure and ground state.", "The crystal lies 8 meV per atom above another structure of this formula, one built by analogy with a form of ScFeSi, in space group Pnma.", "A non-collinear magnetic order, of which none was calculated, is likely to be lower.", "In its magnetic order, a distortion strains the crystal by up to 0.3% and shifts atoms by up to 0.02 Å, which is averaged out in the structure that is given."]}}